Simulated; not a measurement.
{"formula": "Mg2CrF6", "space_group": "P4_2/mnm", "property": "electric field gradients and quadrupole couplings", "method": {"name": "r²SCAN+U (U = 1 eV on Cr)", "program": "dft", "known_error": "In our tests on 74 crystals, none a known magnet or with a U, 83 quadrupole couplings lay typically 10% from the measured ones, but small ones can be far off, and in four salts with nearly degenerate d orbitals Fe's Mössbauer splittings were mostly 1.6 to 3 times too large."}, "notes": ["The gradients are for atoms at rest. Vzz is the tensor's principal value of largest size. A coupling is the size of eQVzz/h, for the isotope's tabulated quadrupole moment Q (Stone, IAEA, INDC(NDS)-0833, 2021). A site's number counts its element's sites in the structure's order.", "The gradients are those of the magnetic state, whose order, uneven filling of the orbitals or slight distortion can give a site a gradient or an asymmetry that the structure's symmetry forbids. Where it makes a site's atoms differ, the largest is given. An NQR line leaves out the hyperfine field of that order, which would split it.", "The remaining notes are on the crystal's structure and ground state.", "In our tests on five chlorides and bromides, the gap in r²SCAN with a U was up to 1.5 eV too narrow. We have tested no fluoride, whose gap may be several eV too narrow.", "r²SCAN+U can choose the wrong magnetic order, or give one to a crystal that really has none."], "caution": "Some of these results are doubtful; see the notes after them.", "structure": {"cell": {"a": 4.634, "c": 9.571}, "sites": [["Mg", "4e", 0, 0, 0.332], ["Cr", "2a", 0, 0, 0], ["F", "4f", 0.3058, 0.3058, 0], ["F", "8j", 0.2976, 0.2976, 0.3229]], "relaxed_in": "r²SCAN+U (U = 1 eV on Cr)", "starting_structure": "a guess, made by putting other elements into a known structure and scaling its cell"}, "values": {"sites": {"Mg": {"Vzz_1e21_V_per_m2": -1.05, "asymmetry": 0.93, "Vzz_axis": "at right angles to c (towards a neighbouring F)", "isotope": "25Mg", "quadrupole_coupling_size_MHz": 5.04, "highest_NQR_line_MHz": 1.35}, "Cr": {"Vzz_1e21_V_per_m2": 11.6, "asymmetry": 0.16, "isotope": "53Cr", "quadrupole_coupling_size_MHz": 42.2, "highest_NQR_line_MHz": 21.2}, "F1": {"Vzz_1e21_V_per_m2": -5.78, "asymmetry": 0.87}, "F2": {"Vzz_1e21_V_per_m2": -5.18, "asymmetry": 0.24}}}, "ground_state": {"method": "r²SCAN+U", "program": "dft", "energy_above_hull_meV_per_atom": 33, "magnetic_order": "ferromagnetic", "kind_of_order_is_decided_in_this_method": false}, "notes_on_the_results": {"notes": ["Where the asymmetry is near 1, Vzz's sign and axis say little.", "The remaining notes are on the crystal's structure and ground state.", "The lowest calculated mixture of competing phases rests on the fitted energy of Cr, with which that metal's compounds are usually off by 0.1 eV for each of its atoms, and seldom by over 0.3. Alloys and other metal-rich compounds of Cr are left out in r²SCAN+U, and one of them might lower the mixture.", "The magnetic order is undecided, since the lowest states are too close to rank with confidence.", "The gap depends on the order: in r²SCAN+U and on the same k-points, another state, with opposed spins and no net moment, has a gap that is 0.13 eV wider.", "The electrons with a U may settle in several states, and this is the lowest that a search found in this cell."]}, "run_times": {"this_property": ["r²SCAN+U single point with electric field gradients (18 atoms, 192 k-points, spin-polarised): 33 s on 4 vCPUs (AMD EPYC)."]}}